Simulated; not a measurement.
{"formula": "K3Mo10O30", "space_group": "C2/m", "property": "relaxed structure and ground state", "method": {"name": "BEEF-vdW", "program": "VASP 6.6.1", "in_general": "The crystal is relaxed with density functional theory in VASP, a plane-wave PAW code, using BEEF-vdW, a nonlocal van der Waals functional that was trained on molecules, solids and surfaces, with spin. DFT starts from a learned potential's guess (PET-MAD or PET-OMat) where that lies near the starting structure, and from the starting structure too where the guess goes far. A few collinear magnetic orders are tried wherever a moment survives, and the relaxation keeps the starting symmetry unless such an order lowers it. All this is at 0 K, for perfectly ordered crystals, without zero-point energy, spin–orbit coupling or a Hubbard U. VASP gives the energies, forces and stresses, and our own optimiser moves the atoms and the cell, with the stress corrected for the finite cutoff."}, "values": {"volume_Å3_per_atom": 15.12, "density_g_per_cm3": 3.98, "formation_energy_eV_per_atom": -2.019, "band_gap_eV": 0.0, "magnetic_order": "none"}, "structure": {"cell": {"a": 19.169, "b": 7.586, "c": 10.331, "beta": 120.04}, "sites": [["K", "2a", 0, 0, 0], ["K", "4i", 0.3146, 0, 0.7753], ["Mo", "4i", 0.2775, 0, 0.3328], ["Mo", "8j", 0.0758, 0.2451, 0.452], ["Mo", "8j", 0.1392, 0.2512, 0.8465], ["O", "4e", 0.25, 0.25, 0], ["O", "4i", 0.0779, 0, 0.4851], ["O", "4i", 0.1434, 0, 0.83], ["O", "4i", 0.1856, 0, 0.1725], ["O", "4i", 0.256, 0, 0.4753], ["O", "4i", 0.3449, 0, 0.1892], ["O", "4i", 0.4168, 0, 0.5142], ["O", "8j", 0.0388, 0.2522, 0.6479], ["O", "8j", 0.0931, 0.2784, 0.949], ["O", "8j", 0.094, 0.2449, 0.307], ["O", "8j", 0.1822, 0.2598, 0.6534]], "relaxed_in": "BEEF-vdW", "starting_structure": "a measured one from the Crystallography Open Database", "before_relaxation": {"space_group": "C2/m", "cell": {"a": 18.255, "b": 7.564, "c": 9.894, "beta": 117.6}, "sites": [["K", "2a", 0, 0, 0], ["K", "4i", 0.3118, 0, 0.7803], ["Mo", "4i", 0.2741, 0, 0.3264], ["Mo", "8j", 0.0795, 0.2446, 0.4572], ["Mo", "8j", 0.1385, 0.2501, 0.8463], ["O", "4e", 0.25, 0.25, 0], ["O", "4i", 0.0801, 0, 0.4891], ["O", "4i", 0.1412, 0, 0.8305], ["O", "4i", 0.1809, 0, 0.1633], ["O", "4i", 0.2502, 0, 0.474], ["O", "4i", 0.3437, 0, 0.187], ["O", "4i", 0.4109, 0, 0.5067], ["O", "8j", 0.0379, 0.254, 0.6459], ["O", "8j", 0.0884, 0.2821, 0.9508], ["O", "8j", 0.1014, 0.2444, 0.3085], ["O", "8j", 0.1853, 0.2578, 0.661]]}}, "measured": ["Measured at an unlisted temperature: a = 18.255 Å, b = 7.564 Å, c = 9.894 Å and β = 117.60° (Zeitschrift für Kristallographie 149, 127, 1979; COD 8103530). The relaxed volume is 7.4% larger. In the measured cell, the relaxed fractional coordinates put every atom within 0.13 Å of its measured place."], "notes_on_the_results": {"notes": ["Relaxed K₃Mo₁₀O₃₀: space group C2/m, 43 atoms in the primitive cell, 15.12 Å³ per atom, 3.98 g/cm³", "Neighbours: K1 has 10 O (4 at 2.98, 2 at 3.08 and 4 at 3.32 Å) [2 more O at 3.93 Å]. K2 has 7 O (1 at 2.72, 2 at 2.95 and 4 at 3.00 Å) [3 more O at 3.60 to 3.66 Å]. Mo1 has 6 O (2 at 1.71 to 1.72, 2 at 1.96 and 2 at 2.37 to 2.40 Å, the nearest two 105° apart) [MoO₆ octahedron, uneven bonds, angles 72 to 105°]. Mo2 has 6 O (5 at 1.70 to 2.06 and 1 at 2.46 Å) [MoO₆ octahedron, uneven bonds, angles 73 to 111°]. Mo3 has 6 O (1 at 1.70, 4 at 1.91 to 1.99 and 1 at 2.51 Å) [MoO₆ octahedron, uneven bonds, angles 72 to 104°]. O1, O2 and O3 have 2 Mo at 1.89 to 1.92 Å (160 to 180° apart). O4 has 1 Mo at 1.71 Å and 1 K at 3.08 Å. O5 has 1 Mo at 1.72 Å and 1 K at 2.72 Å. O6, O7 and O8 have 3 Mo (2 at 1.90 to 1.99 and 1 at 2.37 to 2.46 Å, the nearest two 145 to 162° apart). O9 and O10 have 1 Mo at 1.70 Å and 2 K at 2.98 to 3.32 Å. O11 has 3 Mo (1 at 1.96, 1 at 2.06 and 1 at 2.51 Å, the nearest two 106° apart) and 1 K at 2.95 Å. The shortest Mo–Mo distance is 3.21 Å.", "Formation energy: −2.019 eV per atom, from bcc K (space group Im-3m), bcc Mo (space group Im-3m) and O₂ molecules.", "Magnetism: no moments. No lower state came from starting with parallel or opposed spins.", "Band gap (BEEF-vdW): none, so it is a metal. Its Fermi level lies about 1.2 eV above a gap of about 0.7 eV, with 3 electrons between them for every 43 atoms. The density of states at the Fermi level, averaged over about 0.1 eV, is 0.09 per eV per atom."]}, "run_times": {"this_calculation": ["The learned potential PET-MAD, first guess at the structure, which DFT may not use (43 atoms): 21 s on 4 vCPUs (AMD EPYC).", "VASP, BEEF-vdW single point, 9 runs (43 atoms): from 3.2 min (24 k-points, light settings) to 12 min (72 k-points) on 32 vCPUs, summing to 74 min.", "The learned potential PET-OMat, finite-difference Hessian to precondition DFT's relaxation (43 atoms): 18 s on 4 vCPUs (AMD EPYC).", "VASP, BEEF-vdW relaxation (43 atoms, 36 k-points, 6 steps): 91 min on 32 vCPUs (AMD EPYC).", "VASP, BEEF-vdW single point with band energies (43 atoms, 72 k-points, bands at 86 k-points): 44 min on 32 vCPUs (AMD EPYC).", "Together these used 112 vCPU-hours."]}}